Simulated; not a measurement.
{"material": "amorphous SiO₂/largely crystalline HfO₂ with an oxide layer of 75% Ga and 25% Te", "family": "dipole layers between amorphous silica and largely crystalline hafnia", "design": {"dopant": "Te", "codopant": "Ga", "share": 75}, "added_cations_1e14_per_cm2": {"Ga": 5.44, "Te": 1.81}, "method": "Learned potentials made this structure. NEP89 quenched the two films, and PET-MAD relaxed them, and then, with every mass set to 25 u, melted the middle of the stack at 5000 K, held it at 3200 K for 4.5 ps, cooled it to 1400 K in 9 ps and then to 100 K, and relaxed it. r²SCAN at 500 eV (PAW, Γ point, dipole correction) then relaxed it for up to 12 steps, towards 0.12 eV/Å. Atoms tagged 0 stayed where the potentials put them, and those tagged 2 moved as one body. The undoped stacks' and crystalline oxides' values were calculated beforehand in the DFT code, with the same PAW files. A threshold shift is the vacuum step of a blank, which is the same stack with a layer of HfO₂, less this stack's.", "check_against_measurements": "This method missed its check: for six elements, differences between mean shifts were 0.32 V off, where 0.25 was allowed and predicting no change gives 0.44. That supports a large change's direction, and not its size. The other quantities are unchecked. No measured shift was compared for Ga. No measured shift was compared for Te.", "limits": "There is no silicon channel, gate metal or fixed charge, and the layer was put at the interface by hand. The potentials have no explicit long-range electrostatics. PET-MAD's energies favour large dipoles more than r²SCAN's do, so it probably exaggerates differences between layers. The slab's free faces can set its gap. The melt's height is fixed by an assumed volume for each oxide, which the added thickness mostly repeats.", "note": "This is one small glass. Its step scatters from glass to glass by 0.6 to 1.2 V, depending on the layer, so only the mean of many is a prediction. A state's shares are as the DFT code divides it among the atoms, and another division would give other shares.", "zero_of_the_shifts": "The blank only adds HfO₂ to HfO₂, which should shift nothing, yet its vacuum step lies 0.26 ± 0.05 V from that of the stack with no layer, for an unknown cause. So the zero of these shifts is unsure by about that much, and those from the blank were mostly more negative than the measured ones. This layer's mean shift is negative from the blank and positive from the stack with no layer, so the calculation doesn't show which way it moves a threshold.", "threshold_shift_of_all_cells_V": {"mean": -0.071, "standard_error": 0.067, "cells": 128, "mean_from_the_stack_with_no_layer": 0.193}, "r2SCAN": {"vacuum_step_hafnia_less_silica_eV": -0.952, "slab_gap_eV": 3.433, "highest_filled_state_shares": {"O": 0.95, "Si": 0.0, "Hf": 0.05, "Ga": 0.0, "Te": 0.0}, "lowest_empty_state_shares": {"O": 0.42, "Si": 0.01, "Hf": 0.07, "Ga": 0.01, "Te": 0.49}, "threshold_shift_V": -0.339, "largest_force_left_eV_per_angstrom": 0.112, "dopants": {"Ga": {"effective_coordination_number": 3.83, "oxygen_bond_angstrom": 1.844, "share_of_its_oxygens_on_Si": 0.39, "share_of_its_oxygens_on_Hf": 0.5}, "Te": {"effective_coordination_number": 2.95, "oxygen_bond_angstrom": 1.871, "share_of_its_oxygens_on_Si": 0.0, "share_of_its_oxygens_on_Hf": 1.0}}, "Si_O_Si_bridges": 44, "oxygens_on_one_Si": 8, "O_O_bonds": 0}, "structure_from_the_learned_potentials": {"cell_angstrom": [10.5, 10.5, 29.0], "elements": "O Si O Si O O O Si Si Si Si O O O O O O O Si O O O O O O O O Si Si O O O Si Si Si Si O O O O O Si O Si Si O O Si O O O Si Si Si O O Si O O O O O O O O O O Si Si O O Si O O O Hf Hf O O O O Hf Hf O O Hf O O O Hf Hf O Hf O O O O O O Hf Hf Hf O Hf Hf O O O O O O O O O Hf Hf Hf O O O O Hf Hf O O O Hf O O Hf O Hf Hf O Hf O O O O Hf O O O O Ga O O O Ga O Ga O O O O Ga O O Ga O Te O O Ga Te", "tags": "000111001000100001110011001000101100001100001110000111111100111110111110122111221122221221111121112222111211111111122221222222111121212122122222111111111111111111111", "positions_angstrom": [[5.39, 8.342, 5.841], [2.246, 3.444, 5.924], [2.34, 6.485, 7.909], [3.526, 8.834, 11.032], [9.054, 5.245, 10.606], [8.325, 8.214, 12.486], [1.194, 2.421, 5.207], [0.856, 8.887, 6.423], [8.116, 4.081, 9.982], [4.861, 2.137, 6.539], [2.404, 6.354, 6.279], [0.125, 1.775, 7.532], [9.574, 9.351, 10.437], [1.341, 10.381, 5.985], [5.27, 7.155, 8.156], [6.27, 3.005, 6.551], [5.158, 4.375, 8.399], [3.113, 4.132, 9.928], [2.047, 1.241, 11.062], [6.901, 8.641, 14.734], [3.773, 2.955, 5.632], [7.704, 4.504, 8.435], [6.584, 1.815, 12.31], [3.279, 5.167, 12.506], [3.962, 6.274, 5.911], [1.108, 8.76, 8.02], [2.464, 8.069, 10.09], [6.443, 4.4, 7.404], [5.823, 9.786, 6.454], [7.312, 9.922, 5.865], [7.252, 0.121, 10.242], [1.628, 7.661, 5.684], [6.39, 5.41, 13.601], [5.939, 3.184, 11.692], [0.986, 2.712, 8.512], [5.941, 8.342, 9.012], [6.418, 5.698, 6.412], [5.719, 9.681, 8.083], [3.067, 10.45, 11.136], [0.238, 9.085, 12.943], [4.353, 1.982, 8.09], [0.433, 1.247, 6.028], [5.031, 0.62, 5.981], [8.786, 10.09, 6.418], [9.449, 9.316, 12.064], [4.998, 8.608, 10.325], [3.46, 8.162, 12.486], [1.553, 7.498, 8.922], [9.752, 8.802, 6.155], [9.444, 0.815, 5.566], [1.853, 4.984, 5.589], [2.559, 4.162, 11.491], [0.092, 5.174, 10.182], [6.85, 8.302, 13.168], [0.59, 0.893, 11.63], [2.571, 2.564, 11.93], [7.048, 0.352, 11.824], [4.948, 2.594, 10.56], [0.121, 3.906, 9.159], [8.699, 10.322, 8.033], [7.525, 8.221, 9.278], [6.791, 4.263, 10.879], [5.628, 4.082, 13.024], [0.378, 6.622, 9.563], [1.809, 1.764, 9.54], [2.088, 3.343, 7.523], [1.031, 4.738, 11.408], [8.316, 9.651, 9.443], [4.306, 3.249, 9.188], [8.709, 2.609, 10.401], [6.19, 9.67, 12.514], [5.295, 6.881, 6.554], [1.233, 4.136, 20.086], [7.788, 0.518, 23.789], [7.46, 9.268, 21.976], [5.06, 5.963, 19.424], [7.53, 5.297, 16.395], [0.934, 7.654, 20.162], [10.228, 0.523, 23.738], [4.931, 9.275, 21.779], [3.322, 7.192, 19.811], [10.46, 0.257, 16.958], [1.097, 4.018, 22.264], [2.537, 4.017, 23.791], [4.978, 7.523, 23.738], [8.933, 5.769, 23.364], [0.44, 1.862, 17.975], [7.788, 4.018, 23.793], [2.21, 2.268, 21.977], [9.396, 8.577, 19.86], [5.886, 9.355, 19.305], [7.668, 3.262, 15.795], [5.286, 2.276, 19.604], [6.218, 7.519, 20.087], [2.538, 0.518, 23.791], [1.181, 6.576, 14.268], [8.63, 0.283, 12.394], [3.454, 2.259, 18.995], [7.46, 2.27, 21.977], [3.682, 5.768, 23.366], [3.683, 9.267, 23.364], [6.347, 4.02, 22.266], [9.312, 6.866, 19.008], [7.633, 9.11, 16.524], [2.306, 9.124, 19.443], [2.21, 9.268, 21.976], [6.321, 1.946, 17.89], [5.788, 9.402, 17.194], [10.206, 8.683, 16.036], [8.246, 7.135, 16.619], [1.002, 6.249, 17.425], [4.041, 9.96, 19.194], [4.665, 7.074, 17.547], [4.037, 0.219, 15.748], [1.597, 2.243, 19.478], [1.096, 0.519, 22.265], [8.934, 2.269, 23.366], [10.228, 4.024, 23.735], [10.182, 2.276, 21.78], [7.909, 9.254, 18.66], [7.788, 7.518, 23.79], [1.098, 7.519, 22.263], [8.933, 9.268, 23.365], [2.537, 7.517, 23.789], [10.182, 9.278, 21.779], [10.181, 5.777, 21.779], [3.946, 8.581, 16.412], [6.122, 6.856, 12.892], [6.209, 5.134, 17.778], [1.816, 5.905, 19.302], [2.21, 5.767, 21.976], [4.213, 5.246, 16.455], [6.347, 7.519, 22.265], [2.34, 8.849, 17.477], [6.347, 0.518, 22.264], [1.462, 0.395, 20.196], [7.46, 5.768, 21.978], [10.229, 7.524, 23.735], [0.067, 9.452, 18.547], [3.683, 2.268, 23.366], [4.932, 2.274, 21.782], [4.978, 4.023, 23.737], [4.978, 0.52, 23.737], [4.931, 5.777, 21.781], [0.672, 8.32, 14.508], [8.598, 0.348, 16.376], [5.849, 4.099, 20.123], [2.375, 9.088, 14.764], [9.643, 1.963, 11.841], [9.898, 2.739, 13.415], [9.015, 3.794, 14.453], [7.97, 5.192, 13.854], [1.131, 0.858, 15.447], [2.539, 4.479, 15.761], [4.815, 3.265, 16.014], [1.006, 5.338, 15.717], [3.742, 6.914, 15.181], [5.935, 5.562, 15.182], [2.98, 6.69, 13.474], [6.317, 0.599, 20.181], [6.161, 2.005, 16.039], [3.44, 5.006, 18.456], [9.748, 4.8, 15.833], [10.002, 7.317, 17.36], [2.673, 0.451, 14.48]]}, "structure_after_r2SCAN": {"cell_angstrom": [10.5, 10.5, 29.0], "elements": "O Si O Si O O O Si Si Si Si O O O O O O O Si O O O O O O O O Si Si O O O Si Si Si Si O O O O O Si O Si Si O O Si O O O Si Si Si O O Si O O O O O O O O O O Si Si O O Si O O O Hf Hf O O O O Hf Hf O O Hf O O O Hf Hf O Hf O O O O O O Hf Hf Hf O Hf Hf O O O O O O O O O Hf Hf Hf O O O O Hf Hf O O O Hf O O Hf O Hf Hf O Hf O O O O Hf O O O O Ga O O O Ga O Ga O O O O Ga O O Ga O Te O O Ga Te", "tags": "000111001000100001110011001000101100001100001110000111111100111110111110122111221122221221111121112222111211111111122221222222111121212122122222111111111111111111111", "positions_angstrom": [[5.39, 8.342, 5.841], [2.246, 3.444, 5.924], [2.34, 6.485, 7.909], [3.539, 8.823, 11.018], [9.056, 5.229, 10.606], [8.34, 8.178, 12.493], [1.194, 2.421, 5.207], [0.856, 8.887, 6.423], [8.126, 4.062, 9.975], [4.861, 2.137, 6.539], [2.404, 6.354, 6.279], [0.125, 1.775, 7.532], [9.576, 9.316, 10.428], [1.341, 10.381, 5.985], [5.27, 7.155, 8.156], [6.27, 3.005, 6.551], [5.158, 4.375, 8.399], [3.107, 4.104, 9.908], [2.051, 1.214, 11.038], [6.876, 8.558, 14.736], [3.773, 2.955, 5.632], [7.704, 4.504, 8.435], [6.586, 1.772, 12.302], [3.319, 5.128, 12.46], [3.962, 6.274, 5.911], [1.108, 8.76, 8.02], [2.477, 8.065, 10.077], [6.443, 4.4, 7.404], [5.823, 9.786, 6.454], [7.312, 9.922, 5.865], [7.267, 0.098, 10.247], [1.628, 7.661, 5.684], [6.433, 5.356, 13.582], [5.951, 3.149, 11.688], [0.986, 2.712, 8.512], [5.941, 8.342, 9.012], [6.418, 5.698, 6.412], [5.719, 9.681, 8.083], [3.086, 10.436, 11.114], [0.263, 9.033, 12.913], [4.353, 1.982, 8.09], [0.433, 1.247, 6.028], [5.031, 0.62, 5.981], [8.786, 10.09, 6.418], [9.46, 9.276, 12.055], [5.014, 8.606, 10.325], [3.478, 8.142, 12.467], [1.553, 7.498, 8.922], [9.752, 8.802, 6.155], [9.444, 0.815, 5.566], [1.853, 4.984, 5.589], [2.563, 4.131, 11.471], [0.095, 5.17, 10.188], [6.86, 8.248, 13.166], [0.598, 0.839, 11.593], [2.563, 2.534, 11.908], [7.062, 0.309, 11.831], [4.952, 2.579, 10.554], [0.121, 3.906, 9.159], [8.699, 10.322, 8.033], [7.526, 8.212, 9.259], [6.804, 4.228, 10.875], [5.646, 4.035, 13.024], [0.383, 6.62, 9.573], [1.806, 1.749, 9.523], [2.088, 3.343, 7.523], [1.04, 4.721, 11.404], [8.324, 9.634, 9.438], [4.314, 3.241, 9.186], [8.72, 2.585, 10.375], [6.206, 9.626, 12.519], [5.295, 6.881, 6.554], [1.303, 3.972, 20.032], [7.866, 0.337, 23.724], [7.538, 9.087, 21.911], [5.122, 5.78, 19.387], [7.584, 5.186, 16.378], [0.988, 7.482, 20.095], [10.307, 0.342, 23.673], [5.009, 9.094, 21.714], [3.384, 7.033, 19.765], [10.535, 0.1, 16.907], [1.175, 3.837, 22.199], [2.615, 3.836, 23.726], [5.056, 7.342, 23.673], [9.012, 5.587, 23.299], [0.505, 1.686, 17.936], [7.866, 3.837, 23.728], [2.288, 2.087, 21.912], [9.449, 8.406, 19.808], [5.925, 9.178, 19.293], [7.722, 3.155, 15.735], [5.331, 2.09, 19.543], [6.281, 7.328, 20.034], [2.616, 0.336, 23.726], [1.221, 6.472, 14.202], [8.645, 0.243, 12.395], [3.497, 2.101, 18.94], [7.538, 2.088, 21.912], [3.76, 5.586, 23.3], [3.761, 9.086, 23.299], [6.425, 3.839, 22.201], [9.357, 6.705, 18.937], [7.674, 8.994, 16.516], [2.376, 8.965, 19.404], [2.288, 9.087, 21.911], [6.359, 1.829, 17.811], [5.825, 9.265, 17.188], [10.239, 8.537, 15.986], [8.274, 7.029, 16.58], [1.067, 6.122, 17.373], [4.096, 9.832, 19.166], [4.679, 6.935, 17.494], [4.104, 0.079, 15.636], [1.649, 2.078, 19.441], [1.174, 0.337, 22.2], [9.012, 2.088, 23.301], [10.307, 3.842, 23.67], [10.261, 2.094, 21.715], [7.944, 9.093, 18.639], [7.866, 7.337, 23.725], [1.176, 7.337, 22.198], [9.011, 9.087, 23.3], [2.616, 7.336, 23.724], [10.26, 9.096, 21.714], [10.259, 5.596, 21.714], [4.008, 8.454, 16.373], [6.146, 6.8, 12.872], [6.269, 5.02, 17.75], [1.879, 5.741, 19.25], [2.288, 5.586, 21.911], [4.252, 5.123, 16.4], [6.425, 7.337, 22.2], [2.397, 8.753, 17.429], [6.425, 0.337, 22.199], [1.52, 0.223, 20.136], [7.538, 5.586, 21.913], [10.307, 7.342, 23.67], [0.096, 9.296, 18.495], [3.761, 2.086, 23.301], [5.01, 2.093, 21.717], [5.056, 3.841, 23.672], [5.056, 0.339, 23.672], [5.009, 5.596, 21.716], [0.682, 8.2, 14.448], [8.666, 0.212, 16.352], [5.903, 3.906, 20.058], [2.386, 8.947, 14.738], [9.659, 1.916, 11.799], [9.943, 2.702, 13.357], [9.053, 3.733, 14.411], [8.013, 5.117, 13.785], [1.216, 0.736, 15.405], [2.582, 4.377, 15.69], [4.895, 3.16, 15.941], [1.057, 5.24, 15.655], [3.807, 6.804, 15.119], [6.004, 5.488, 15.169], [3.023, 6.641, 13.435], [6.386, 0.431, 20.122], [6.225, 1.899, 15.971], [3.496, 4.851, 18.397], [9.785, 4.739, 15.791], [10.048, 7.168, 17.298], [2.715, 0.283, 14.407]]}, "run_times": ["melt and quench of 2 cells with the learned potential PET-MAD, 64 runs (165 atoms): 2,039 to 6,008 s each on 4 vCPUs (AMD EPYC, Intel Xeon).", "r²SCAN relaxation, 128 runs (165 atoms): 120 to 684 s each on 16 vCPUs (AMD EPYC, Intel Xeon).", "HSE06 single point, 4 runs (165 atoms): 611 to 783 s each on 16 vCPUs (AMD EPYC)."]}